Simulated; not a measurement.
{"material": "an amorphous solid of 25.8% H, 43.4% N, 30.8% Si by atoms, at 2.3 g/cm³", "nominal_atomic_percent": {"H": 25.8, "N": 43.4, "Si": 30.8}, "how_its_cells_were_made": "Learned potentials (NEPs) cooled 6 melts of about 123 atoms (starting temperature 4000 K) at 8.8 K/ps, at the stated density. Of several coolings of each, the amorphous one of lowest energy was annealed by the learned potential PET-MAD. The amorphous ones were 3 from NEP89 and 3 from the NEP fitted to PBEsol. VASP, in r²SCAN+rVV10 without spin, then relaxed each glass's atoms at 0 K. Springs hindered gas molecules from forming while it was hot. The density is an input. So fast a quench leaves far more dangling bonds than a real film has, and the composition may really crystallise or unmix.", "remarks": ["The cells together hold free molecules, which a real film might lose: 1 H3N."], "cell": "Number 2 of 5. One cell's values scatter about the glass's.", "atoms_in_the_cell": {"H": 31, "N": 53, "Si": 38}, "structure": {"method": "A learned potential's quench, last relaxed in r²SCAN+rVV10 by our DFT code.", "cubic_cell_side_angstrom": 10.995, "positions_angstrom": {"H": [[2.48, 7.69, 2.72], [5.0, 10.02, 0.92], [10.97, 1.15, 9.17], [3.42, 5.86, 4.13], [6.24, 4.66, 10.88], [8.06, 10.68, 9.3], [8.33, 9.79, 6.78], [8.26, 8.55, 0.73], [8.46, 6.18, 7.09], [6.57, 8.32, 7.9], [10.98, 6.96, 4.61], [9.15, 1.94, 10.65], [9.11, 6.15, 0.85], [6.25, 2.78, 6.99], [5.31, 10.3, 8.13], [1.65, 7.2, 7.88], [10.54, 5.45, 7.85], [10.83, 6.21, 9.82], [0.97, 4.19, 10.45], [1.99, 9.76, 1.36], [7.23, 3.19, 0.1], [9.96, 4.8, 4.73], [10.3, 2.71, 6.93], [0.15, 10.22, 5.92], [0.08, 1.0, 1.11], [5.98, 1.63, 9.98], [6.29, 5.78, 8.45], [8.24, 7.56, 3.55], [7.41, 8.75, 5.91], [4.96, 2.08, 1.01], [8.4, 0.71, 6.11]], "N": [[10.59, 7.9, 4.64], [2.56, 9.01, 6.2], [8.81, 6.37, 6.15], [3.73, 0.98, 6.68], [5.29, 5.05, 10.97], [5.72, 8.07, 10.24], [2.82, 8.53, 10.31], [0.65, 10.47, 3.73], [5.66, 5.02, 8.23], [4.82, 8.3, 4.39], [0.18, 8.54, 1.69], [9.22, 4.66, 4.03], [10.43, 2.04, 4.04], [10.63, 8.35, 7.49], [1.81, 6.23, 0.98], [7.42, 7.0, 3.79], [0.36, 4.88, 8.07], [3.99, 3.78, 6.52], [9.99, 5.92, 1.31], [0.67, 4.21, 2.68], [6.03, 0.09, 5.0], [3.01, 5.66, 9.37], [2.52, 10.56, 1.7], [6.27, 9.45, 2.68], [4.73, 2.49, 4.2], [0.13, 7.14, 10.11], [2.14, 1.91, 3.34], [10.77, 9.81, 10.13], [3.96, 2.95, 9.21], [4.79, 10.51, 0.03], [7.14, 10.32, 9.54], [4.07, 1.77, 1.38], [9.01, 3.19, 1.98], [6.23, 4.07, 2.55], [8.61, 10.98, 3.52], [5.3, 6.71, 1.96], [7.22, 0.8, 1.11], [3.45, 4.28, 2.25], [1.79, 2.64, 8.09], [6.5, 4.7, 5.31], [8.64, 9.37, 1.19], [7.53, 2.33, 4.35], [8.34, 9.13, 6.02], [2.23, 0.89, 10.28], [8.61, 7.9, 9.45], [3.2, 6.18, 5.08], [3.73, 10.87, 4.09], [10.38, 0.38, 1.52], [1.61, 10.39, 8.03], [1.63, 3.61, 10.98], [1.32, 3.78, 5.52], [4.42, 9.88, 8.35], [2.15, 8.17, 3.56]], "Si": [[0.9, 9.37, 6.84], [9.59, 7.96, 6.11], [5.68, 4.15, 6.75], [5.97, 7.73, 3.18], [7.12, 8.57, 9.26], [4.53, 1.03, 5.12], [3.44, 2.49, 7.53], [3.32, 0.47, 0.55], [0.56, 8.76, 3.42], [2.33, 2.57, 9.79], [3.16, 10.33, 7.29], [10.02, 4.57, 2.29], [2.7, 4.87, 6.06], [5.19, 9.94, 3.98], [7.83, 5.72, 4.86], [4.3, 9.12, 9.88], [1.9, 5.78, 8.02], [8.95, 2.88, 3.69], [2.87, 6.88, 10.67], [10.27, 9.79, 0.8], [7.67, 10.4, 2.13], [10.29, 0.46, 3.27], [6.36, 0.37, 10.63], [0.9, 0.01, 9.45], [1.91, 4.57, 1.47], [7.65, 0.66, 4.85], [5.03, 6.88, 0.25], [3.18, 7.94, 4.93], [3.66, 2.62, 2.82], [5.04, 4.95, 1.88], [0.59, 3.43, 7.13], [6.2, 3.4, 4.05], [8.2, 2.27, 0.75], [4.42, 4.62, 9.39], [0.94, 2.99, 3.97], [10.2, 8.33, 9.23], [0.28, 7.03, 0.83], [2.22, 0.13, 3.29]]}}, "density": {"method": "It's an input.", "g_per_cm3": 2.3}, "pressure": {"method": "The static pressure at that density, in r²SCAN+rVV10 by our DFT code.", "known_error": "It was within 1.5 GPa of VASP's in 19 films. It depends on the quench, and isn't a prediction of a deposited film's stress.", "gpa": -4.0}, "thermal_conductivity": {"method": "Calculated by the harmonic theory of Allen and Feldman, in r²SCAN+rVV10 without spin, by our plane-wave PAW DFT code. That relaxed the cell's atoms again at its volume, to 0.003 eV/Å, and found its force constants by perturbation theory, at 500 eV and the k-point (¼, ¼, ¼). They were interpolated to 4×4×4 wavevectors, with the long-ranged forces of the Born charges. A mode's diffusivity sums its couplings to the others by the heat flux, and we gave that sum's delta function a Gaussian's standard deviation of 1.7 meV, which is four spacings of the lower half of the modes. The modes have Bose–Einstein statistics, and the structure is frozen at every temperature. Anharmonicity, the long free paths of sound waves, any electrons' heat and a film's interfaces are left out.", "known_error": "It failed its check, and can read far too low. For 17 films of silicon nitride, silicon and carbon at room temperature, it gave a median 0.7 of the measured value, and 0.4 to 1.0 for eight in ten. It told them apart no better than one constant does. Hydrogenated silicon came out at a third of the measured value, and a bulk diamond-like carbon at under a tenth. Three carbon films read 0.8 to 1.5 at room temperature, and 0.4 to 0.9 at 100 K.", "cautions": ["Some of these results are doubtful; see the notes after them."], "at_300_k_w_per_m_k": 0.981, "along_x_y_and_z_at_300_k_w_per_m_k": [0.968, 1.03, 0.941], "by_temperature_w_per_m_k": {"100 K": 0.39, "150 K": 0.602, "200 K": 0.765, "250 K": 0.887, "300 K": 0.981, "400 K": 1.11, "500 K": 1.18, "600 K": 1.23}, "notes_on_the_results": {"cautions": ["In this cell, halving or doubling the Gaussian changes the value at 100 K by 13%."]}}, "dielectric_response": {"method": "Perturbation theory in r²SCAN+rVV10 by our DFT code, on a shifted 2×2×2 mesh, with the ions' part from the harmonic modes at Γ. One soft mode can dominate that part in a cell.", "known_error": "These weren't checked against measurements, and defect levels in a quenched cell's gap can inflate them. In 16 cells the electronic constant was a median 7% above that of a method in VASP, and the static one 11%.", "electronic_dielectric_constant": 3.49, "static_dielectric_constant": 6.38, "mean_born_charges_e": {"H": 0.07, "N": -2.17, "Si": 2.97}}, "notes_on_the_results": {"remarks": ["One melt gave no relaxation. The relaxation stalled."]}, "run_times": ["r²SCAN+rVV10 relaxation, perturbation theory with a field and Allen–Feldman sums in our DFT code (122 atoms): 882 s on 16 vCPUs (AMD EPYC)."]}